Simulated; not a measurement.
{"film": "amorphous In–Zn oxide (In:Zn = 1:2)", "atoms_in_a_cell": {"In": 24, "Zn": 48, "O": 84}, "method": "Plane-wave PAW calculations in our DFT code, on periodic amorphous cells of about 72 metal atoms, which a learned potential quenched and r²SCAN relaxed. The other methods are single points there, and the nuclei are at rest. DD-PBE0 has 1/ε∞ of exact exchange, and HISS is a double range-separated hybrid. DD-RSH-CAM has Thomas and Fermi's range here, counting the d shells, which isn't fitted to ε(q) as the published method's is. In the gaps that share is 0.249 and that range 1.29 Å⁻¹, while for ε∞ DD-PBE0's share is 1.11 over r²SCAN's ε∞ of the cell. The structures are from the one k-point (¼, ¼, ¼), and the levels and masses from a 2×2×2 mesh that includes Γ. Permittivities are by perturbation theory, with the field on a shifted 2×2×2 mesh. The middle of the smooth cutoff is at 540 eV, or 510 in the hybrids and 570 in TASK, and the ageing's trials were at 330.", "film's_making": "The film is modelled by 7 cubic, periodic and stoichiometric cells of 156 atoms, with no surface and no hydrogen of their own. A learned potential cooled each from a melt, at 10 K/ps from 1,900 to 700 K, at no pressure. 1 more of this film's cells was dropped for beginning to crystallise. r²SCAN relaxed the cells to zero pressure, though a cube keeps a shear stress of about 1 GPa, and aged them: it put a vacancy (neutral, and +2) or a proton at each O, or a hydride beside each metal atom, relaxed, undid that and relaxed again, and kept any form that was over 0.04 eV lower with no O–O or metal–metal bond. A wider search can still find lower ones. A sputtered or ALD film isn't made so, and its structure may differ.", "definitions": "The gap is from the highest filled level to the lowest empty one. The former is a localised tail state, so it isn't a Tauc gap. An edge's zero is the electrostatic potential within 0.5 Å of the O nuclei, less the free atom's, as a mean. It depends on the PAW datasets, so only changes between films in one method mean anything. Those aren't band offsets, since the zero moves with O's neighbours, as a core level does. The mass is the mean of three at the conduction band's minimum, with no carriers. The ions' part is harmonic and at fixed strain, and one soft mode can raise it greatly, so a film's is its cells' median. A metal atom is bonded to each O within 2.65 Å for In, 2.4 for Ga and 2.5 for Zn. The number of atoms that a state is spread over is the inverse of the sum of their shares' squares. Bragg strength is the mean of the three largest |⟨exp(ik·r)⟩|², and crystal-like atoms are counted by Steinhardt's q₆, each for the more ordered of the cations and the anions. A cell that passed 0.35 or 25% was dropped.", "known_errors": "In one cell of InGaZnO₄, Γ alone gave gaps within 0.05 eV (1.1%) of this mesh's in r²SCAN, TASK, HSE06, PBE0, DD-RSH-CAM and G₀W₀, and finer meshes raised r²SCAN's ε∞ by 0.4%. G₀W₀'s gap there, at Γ, was 21% wider from HSE06 than from r²SCAN. Before any ageing, eight cells of InGaZnO₄ that were three times as large had mean gaps at Γ 11 ± 4% narrower in r²SCAN and 7 ± 2% in HSE06 than eight of this size (with standard errors). So the gap isn't converged in size, probably since a larger cell holds a deeper tail state. In r²SCAN those cells were 1.3 ± 0.8% denser, and their mean bonds 0.1 to 0.2% longer. For ten cells drawn at random across the films, r²SCAN in VASP (at 600 eV, with its own PAW datasets) gave gaps at Γ 1.2 to 2.7% narrower than our DFT code's, and pressures of 0.8 to 1.1 GPa, which our DFT code's stiffnesses turn into 0.8 to 1.2% more volume. With harder datasets, at 750 eV and Γ alone, one of them had −0.6 GPa.", "lab_check": "Against measured films, r²SCAN's densities of InGaZnO₄, In₂O₃ and Ga₂O₃ were 2.3% off and the peaks of six bond lengths 0.9% (root mean squares), within our bars of 5 and 2%. Ten measured gaps, of eight compositions from In:Ga:Zn 1:0:1 to Ga₂O₃, were compared with the nearest of ours. On average HSE06's were 21% too narrow, which misses our bar of 15%, r²SCAN's 56%, TASK's 25% and those of G₀W₀ on r²SCAN 6%, while HISS's were 8% too wide, DD-PBE0's 9% and DD-RSH-CAM's 34%. A measured gap is an extrapolated onset, which leaves out the tail states that set these. HSE06's changes with composition were off by 18% of the measured changes (0.14 eV), within our bar of 50%. With no bar set, for InGaZnO₄ and Ga₂O₃ the root of DD-PBE0's ε∞ was 3 to 5% under the refractive index at 620 to 980 nm, and that ε∞ with the ions' part was 1 and 10% over the static permittivity. The masses and edges weren't checked.", "cell": 1, "structure_in_r²SCAN": {"cube's_side_Å": 12.459, "positions_Å": ["In 5.464 6.784 10.379", "In 4.896 2.099 3.890", "In 9.982 12.200 1.093", "In 11.696 2.047 5.748", "In 5.984 11.633 5.400", "In 0.643 2.404 9.556", "In 8.927 7.142 11.209", "In 12.317 6.799 0.132", "In 10.304 2.632 2.786", "In 7.794 4.107 10.107", "In 4.101 1.329 7.575", "In 9.250 4.943 0.985", "In 1.483 2.848 3.397", "In 8.059 6.173 7.605", "In 3.713 11.442 2.679", "In 5.667 8.395 7.151", "In 1.689 7.586 7.302", "In 5.372 3.577 0.213", "In 11.001 5.937 6.152", "In 9.727 11.672 7.965", "In 6.184 6.769 1.498", "In 3.766 3.715 9.743", "In 0.101 11.984 3.142", "In 8.398 0.594 4.272", "Zn 2.493 0.525 5.182", "Zn 1.663 5.924 10.166", "Zn 8.220 9.016 0.821", "Zn 2.626 12.416 10.129", "Zn 1.726 9.379 10.010", "Zn 0.907 4.117 7.322", "Zn 7.678 1.559 7.639", "Zn 1.691 4.028 0.143", "Zn 11.543 9.456 1.039", "Zn 4.807 9.451 0.736", "Zn 6.274 11.530 8.654", "Zn 8.307 2.141 0.385", "Zn 8.004 8.996 9.151", "Zn 12.043 11.715 10.655", "Zn 3.893 8.661 4.852", "Zn 4.740 12.260 12.056", "Zn 9.289 10.058 3.397", "Zn 11.025 9.253 10.497", "Zn 0.730 0.120 7.588", "Zn 5.745 6.155 4.961", "Zn 1.791 6.237 4.573", "Zn 1.347 9.851 5.010", "Zn 3.532 6.678 0.001", "Zn 2.919 1.600 0.720", "Zn 6.714 0.179 1.529", "Zn 1.647 10.832 0.298", "Zn 11.644 8.180 3.628", "Zn 11.189 6.716 9.097", "Zn 4.695 9.723 10.247", "Zn 6.142 3.945 6.816", "Zn 2.238 8.211 2.268", "Zn 8.728 6.465 3.792", "Zn 11.180 4.255 11.049", "Zn 3.697 5.225 2.824", "Zn 6.922 4.094 2.924", "Zn 11.689 9.374 7.563", "Zn 6.290 1.546 10.500", "Zn 9.903 1.451 10.306", "Zn 12.159 5.223 2.968", "Zn 8.663 9.036 5.741", "Zn 7.626 11.000 11.161", "Zn 3.203 10.448 7.454", "Zn 6.315 9.278 3.588", "Zn 10.042 3.557 8.046", "Zn 11.984 1.952 0.386", "Zn 8.598 3.828 5.081", "Zn 3.389 4.331 6.008", "Zn 11.020 11.141 5.366", "O 6.453 8.824 1.741", "O 3.912 5.661 4.723", "O 7.858 9.029 11.357", "O 11.466 0.039 6.663", "O 8.090 10.951 9.155", "O 0.672 1.108 4.484", "O 12.443 11.122 1.268", "O 10.894 0.430 11.660", "O 7.704 0.190 6.229", "O 11.931 7.400 7.379", "O 7.884 3.597 7.913", "O 8.092 12.101 0.172", "O 4.587 0.776 5.594", "O 7.666 10.303 4.537", "O 4.954 3.743 2.407", "O 4.416 8.339 11.649", "O 10.067 10.040 6.653", "O 0.279 8.053 1.856", "O 9.937 5.548 8.166", "O 11.446 0.980 2.027", "O 2.041 11.387 3.999", "O 7.818 8.254 7.271", "O 9.665 2.203 4.906", "O 5.380 10.620 7.194", "O 9.397 1.161 8.433", "O 0.533 10.085 11.283", "O 7.393 6.173 9.768", "O 5.257 11.299 1.212", "O 1.080 9.666 6.930", "O 3.910 7.006 1.931", "O 3.213 1.679 9.436", "O 11.439 3.958 6.660", "O 12.057 10.031 4.144", "O 11.242 5.545 1.345", "O 1.725 4.999 3.016", "O 0.758 0.314 9.570", "O 5.792 3.527 10.465", "O 11.933 3.465 3.827", "O 10.998 2.960 9.586", "O 3.400 3.222 12.024", "O 1.313 2.520 1.383", "O 2.154 8.179 4.255", "O 5.745 8.104 5.054", "O 2.925 9.841 1.429", "O 5.717 11.358 10.621", "O 9.775 8.059 9.514", "O 5.387 5.777 12.337", "O 8.176 2.180 10.880", "O 8.275 6.884 0.805", "O 4.370 3.459 7.479", "O 3.005 2.767 4.829", "O 6.017 1.024 8.602", "O 11.216 10.598 9.148", "O 3.533 1.061 2.538", "O 3.551 8.544 6.873", "O 10.172 3.004 0.656", "O 8.954 5.680 5.623", "O 2.575 12.264 7.057", "O 9.681 10.084 1.513", "O 9.055 4.474 3.120", "O 1.546 7.677 9.342", "O 0.303 3.130 11.519", "O 9.603 8.182 4.063", "O 6.629 3.389 4.895", "O 12.063 5.980 10.617", "O 3.107 10.592 9.473", "O 2.774 12.373 12.107", "O 6.380 0.490 3.505", "O 7.361 3.829 0.968", "O 3.728 5.783 10.017", "O 8.660 1.268 2.200", "O 1.673 4.205 9.155", "O 1.776 5.955 12.267", "O 0.787 2.159 7.339", "O 9.364 5.048 11.278", "O 10.054 11.825 3.819", "O 6.844 6.069 3.333", "O 6.119 5.928 6.896", "O 12.106 6.506 4.474", "O 5.861 8.512 9.225", "O 5.809 1.427 0.008", "O 10.819 8.236 12.095", "O 4.730 10.383 4.160", "O 1.784 5.611 6.477"], "greatest_shear_stress_from_being_held_cubic_GPa": 0.9}, "network_in_r²SCAN": {"percent_of_atoms_by_their_number_of_bonds": {"In": {"5": 54, "6": 46}, "Zn": {"3": 2, "4": 81, "5": 17}, "O": {"3": 11, "4": 86, "5": 4}}, "bonds'_quartiles_Å": {"In–O": [2.117, 2.162, 2.216], "Zn–O": [1.959, 1.991, 2.036]}, "percent_of_linked_polyhedra_that_share": {"a corner": 82, "an edge": 18, "a face": 0}, "radius_of_a_cell's_widest_void_to_the_nuclei_Å": 2.4, "Bragg_strength": 0.21, "percent_of_crystal-like_atoms": 7, "mean_Bader_charges_e": {"In": 1.92, "Zn": 1.29, "O": -1.28}}, "edge_states_in_HSE06": {"highest_filled": {"atoms_that_it_is_spread_over": 16, "percent_on": {"In": 3, "Zn": 16, "O": 81}}, "lowest_empty": {"atoms_that_it_is_spread_over": 146, "percent_on": {"In": 21, "Zn": 32, "O": 47}}}, "values": {"gap, in eV": {"r²SCAN": 0.96, "TASK": 1.81, "HSE06": 2.05, "HISS": 2.94, "DD-PBE0": 2.73, "DD-RSH-CAM": 3.53, "G₀W₀ on r²SCAN": 2.37}, "valence edge against a reference at the O atoms, in eV": {"r²SCAN": -10.11, "TASK": -10.6, "HSE06": -10.95, "HISS": -11.95, "DD-PBE0": -11.35, "DD-RSH-CAM": -12.19}, "conduction edge against a reference at the O atoms, in eV": {"r²SCAN": -9.15, "TASK": -8.79, "HSE06": -8.89, "HISS": -9.01, "DD-PBE0": -8.61, "DD-RSH-CAM": -8.66}, "electron's effective mass, in m₀": {"r²SCAN": 0.194, "TASK": 0.249, "HSE06": 0.228}, "optical permittivity ε∞": {"r²SCAN": 4.57, "DD-PBE0": 4.04}, "ions' part of the static permittivity": {"r²SCAN": 9.2}, "density, in g/cm³": {"r²SCAN": 6.21}, "mean In–O bond, in Å": {"r²SCAN": 2.18}, "mean Zn–O bond, in Å": {"r²SCAN": 2.007}, "mean number of bonds of In": {"r²SCAN": 5.46}, "mean number of bonds of Zn": {"r²SCAN": 4.15}, "mean number of bonds of O": {"r²SCAN": 3.93}}, "ageing_in_r²SCAN": {"trials": 436, "of_which_lowered_the_cell": 2, "lower_forms_taken": 2, "each_cell's_fall_in_energy_eV": [0.5], "like_trials_afterwards_at_random_sites": 24, "falls_of_over_0.04_eV_in_those": []}, "note_on_the_runs": "A run of the ageing, or of its test, holds dozens to hundreds of relaxations, of which only the longest gives the steps and atoms below. A figure in a warning there is one run's.", "run_times": ["anneals by molecular dynamics, and relaxations with a learned potential, and not DFT, 7 runs (156 atoms): 128 to 1,186 s each on one shared H100.", "r²SCAN relaxation of the atoms and the volume, in our DFT code (156 atoms): 42 s on 16 vCPUs (AMD EPYC).", "r²SCAN relaxations that age the cell, in our DFT code (157 atoms): 1,141 s on one H200.", "r²SCAN relaxation of the atoms and the volume, in our DFT code (156 atoms): 8 s on one H200.", "permittivities by perturbation theory, in r²SCAN and then DD-PBE0, in our DFT code (156 atoms): 128 s on one H200.", "single points in r²SCAN, TASK, HSE06, HISS, DD-PBE0, DD-RSH-CAM, with the search for lower states, in our DFT code (156 atoms): 157 s on one H200.", "G₀W₀ on r²SCAN, in our DFT code (156 atoms): 37 s on one H200.", "effective masses by perturbation theory, in r²SCAN, TASK and HSE06, in our DFT code (156 atoms): 23 s on one H200.", "r²SCAN relaxations that test the cell's ageing, in our DFT code (155 atoms): 91 s on one H200."]}